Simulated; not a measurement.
{"formula": "SCl2", "space_group": "P2_12_12_1", "property": "orbital make-up of the electronic states", "method": {"name": "r²SCAN+rVV10, with Löwdin's projections of the states", "program": "our DFT code", "known_error": "In our tests on 61 crystals, our DFT code and VASP agreed within 0.05 eV on a centre and 1 point on a share nine times in ten, but another choice of orbitals often changes a share by 10 to 60% of itself, and typically moves a centre by 0.1 eV, or by 0.3 for an early metal's d and 0.7 for a metal's p."}, "notes": ["Our DFT code projects the states on free atoms' orbitals, made orthogonal by Löwdin's method, and our own script averages over energy, so counts and shares are approximate.", "A shell's centre is the mean energy of the middle 80% of its filled states, over all its element's atoms, and its marks are the means around their 10% and 90% points. Its count includes its share of the bonds, so a formally empty shell has one too.", "Energies are from the valence-band top, and states are counted down to −17 eV. A shell may have gaps between its marks, so its centre is a mean and needn't be a level. Weight in a distant band can pull a mark far out, and the centre too.", "The shares of the highest filled and the lowest empty state are means over any states that are degenerate with them. Those within 0.3 eV can differ, since a flatter band nearby can outweigh that state.", "The rest of the states lies in shells that aren't named, such as most elements' outer s, or in no orbital, as between the atoms.", "The remaining notes are on the crystal's structure and ground state.", "In a crystal of molecules, the gap in r²SCAN+rVV10 was typically 35 to 45% narrower than by G₀W₀ in our tests."], "values": {"filled_shells": {"S 3p": {"electrons_per_atom": 3.7, "centre_eV": -3.62, "lower_mark_eV": null, "upper_mark_eV": -0.1}, "Cl 3p": {"electrons_per_atom": 5.1, "centre_eV": -3.46, "lower_mark_eV": -6.5, "upper_mark_eV": -1.4}}, "shares_within_0.3_eV_of_the_valence_band_top_percent": {"S 3p": 59, "Cl 3p": 39, "the rest": 2}, "shares_within_0.3_eV_of_the_conduction_band_bottom_percent": {"S 3p": 44, "Cl 3p": 40, "the rest": 16}, "shares_of_the_highest_filled_state_percent": {"S 3p": 53, "Cl 3p": 45, "the rest": 2}, "shares_of_the_lowest_empty_state_percent": {"S 3p": 43, "Cl 3p": 40, "the rest": 17}}, "structure": {"cell": {"a": 3.936, "b": 9.079, "c": 16.91}, "sites": [["S", "4a", 0.129, 0.2088, 0.3553], ["S", "4a", 0.2343, 0.3031, 0.8096], ["Cl", "4a", 0.0289, 0.2974, 0.921], ["Cl", "4a", 0.0229, 0.5199, 0.0917], ["Cl", "4a", 0.0587, 0.4983, 0.7669], ["Cl", "4a", 0.0686, 0.8646, 0.0733]], "relaxed_in": "r²SCAN+rVV10", "starting_structure": "a measured one from the Crystallography Open Database"}, "ground_state": {"method": "r²SCAN+rVV10", "program": "our DFT code", "energy_above_hull_meV_per_atom": 61, "magnetic_order": "none"}, "notes_on_the_results": {"notes": ["Part of S 3p lies far down, among the s bands, which pull its lower mark down to −8.8 eV, so that isn't given as a value.", "The remaining notes are on the crystal's structure and ground state.", "Its volume ends 6% smaller than in the measured structure from which it began. The calculation leaves out thermal and zero-point expansion."]}, "run_times": {"this_property": ["Our DFT code, r²SCAN+rVV10 single point with density of states (24 atoms, 63 k-points, 336-point k-mesh for the density of states): 3.2 min on 16 vCPUs (Intel Xeon)."]}}